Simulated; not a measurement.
{"formula": "BiPtTe", "space_group": "P2_13", "property": "electron–phonon coupling and superconductivity", "method": {"name": "Harmonic phonons and their coupling to the electrons by linear response in r²SCAN, without spin–orbit coupling, and then the isotropic Eliashberg equations, with an assumed μ* of 0.13, the conventional value (arXiv:cond-mat/9604124), which we take at the phonons' root mean square energy", "program": "dft", "known_error": "In our tests on 39 superconductors it gave 0.3 to 5.5 times the measured transition temperature, and typically 1.3 times, on 20 its λ was typically 1.5 times the value inferred from experiment, and a few metals that hardly superconduct, or don't, got transitions of up to 12 K."}, "notes": ["The mesh of phonons stands for a supercell 12 Å wide. The electrons' smearing of 0.4 eV, with which the phonons were calculated, can hide a weak charge-density wave. For the sums over the Fermi surface, the phonons and their coupling were interpolated onto a much denser mesh.", "Spin–orbit coupling is left out, which may matter with Bi and Pt.", "Our own script gets the gap at 0 K, which is Δ and not 2Δ, from the isotropic transition by Mitrović's fit, the coherence length from that gap, and the penetration depth from λ and the plasma energy, as means over directions for a crystal without defects."], "caution": "Some of these results are doubtful; see the notes after them.", "structure": {"cell": {"a": 6.69}, "sites": [["Bi", "4a", 0.3688, 0.3688, 0.3688], ["Pt", "4a", 0.0043, 0.0043, 0.0043], ["Te", "4a", 0.6268, 0.6268, 0.6268]], "relaxed_in": "r²SCAN+rVV10", "starting_structure": "a calculated one from the Materials Project"}, "values": {"electron_phonon_coupling_lambda": 0.44, "lambda_by_the_element_that_moves": {"Bi": 0.16, "Pt": 0.16, "Te": 0.12}, "three_lowest_branches_share_of_lambda_percent": 16, "most_strongly_coupled_share_of_the_zone_that_gives_half_of_lambda_percent": 48, "superconducting_temperature_K": 0.34, "superconducting_temperature_at_other_mu_star_K": {"0.10": 0.68, "0.16": 0.14}, "superconducting_temperature_anisotropic_K": 0.41, "superconducting_temperature_by_mcmillans_formula_K": 0.39, "superconducting_temperature_by_allen_and_dynes_formula_K": 0.4, "superconducting_gap_meV": 0.051, "london_penetration_depth_nm": 62, "coherence_length_nm": 1600, "sommerfeld_coefficient_with_phonon_enhancement_mJ_per_K2_per_mol_of_formula_units": 4.7, "states_of_both_spins_at_fermi_level_per_eV_per_atom": 0.46, "plasma_energy_eV": 3.9, "root_mean_square_fermi_speed_1e6_m_per_s": 0.56, "coupling_weighted_logarithmic_mean_phonon_energy_meV": 9.2, "coupling_weighted_root_mean_square_phonon_energy_meV": 11, "lambda_times_mean_square_phonon_energy_meV2": 54, "phonon_energy_below_which_half_of_lambda_lies_meV": 8.5, "highest_phonon_energy_meV": 18}, "measured": ["Measured on PtBiTe (pyrite type): superconducting temperature 1.15 K."], "ground_state": {"method": "r²SCAN+rVV10", "program": "dft", "energy_above_hull_meV_per_atom": 0, "magnetic_order": "none"}, "notes_on_the_results": {"notes": ["The values aren't for the structure given, but for the one to which it relaxes again in r²SCAN without dispersion forces, where its volume is 1.5% larger.", "The anisotropic transition temperature is from equations that let the gap vary over the Fermi surface, and follow the density of states away from the Fermi level. At a quarter of that temperature, the middle 90% of the states at the Fermi level have gaps of 0.038 to 0.074 meV, a spread of 61% of their mean. With a transition under 1 K, that spread is unsure, and isn't among the values.", "With an eighth of the points on the mesh for the Fermi surface, λ comes out 4% lower, and the transition within 0.1 K. The full mesh's density of states is within 3% of the converged one. The phonons' own mesh wasn't refined. At q = (0.5, 0, 0) and q = (0.5, 0.5, 0.5) in the reciprocal axes of the cell that is given, where a distortion would double the primitive cell, the phonons are merely interpolated, so an instability there could be missed.", "The remaining notes are on the crystal's structure and ground state.", "An estimate puts this formula's other structure higher. It rests on a stored DFT result in the DFT code's r²SCAN, shifted by a fit to the scale of the DFT code's r²SCAN+rVV10. Only the shift depends on a structure that a learned potential relaxed."]}, "run_times": {"this_property": ["r²SCAN single point, 2 runs (12 atoms): 7 s (32 k-points) and 31 s (432 k-points) on 4 vCPUs (Intel Xeon 6975P-C).", "r²SCAN relaxation (12 atoms, 128 k-points, 5 steps): 16 s on 4 vCPUs (Intel Xeon 6975P-C).", "r²SCAN DFPT electron–phonon coupling with its ground state, Boltzmann resistivity and Eliashberg equations (12 atoms, 108 k-points, 4-point q-mesh, 2,048-point fine k- and q-mesh): 31 min on 60 vCPUs (AMD EPYC).", "Together these used 31 vCPU-hours."]}}